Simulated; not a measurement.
{"formula": "Ba2TiSe4", "space_group": "I4/mmm", "property": "phonon spectrum", "method": {"name": "harmonic phonons by finite displacements in r²SCAN+rVV10", "program": "Our DFT code for the forces and phonopy 4.13 for the interpolation, with our own scripts for the force constants and sums", "known_error": "In our tests of r²SCAN, 11 of 136 crystals with a measured structure had an imaginary mode, and in 7 crystals whose lowest mode was at 20i to 73i cm⁻¹, VASP's lay within 9 cm⁻¹ of it."}, "notes": ["The force constants are from frozen waves at 4 distinct wavevectors, on a superlattice that is at least 9 Å across.", "The electrons are smeared by 0.15 eV, which weakens any anomaly that comes from the Fermi surface.", "The zone's boundary is listed only where a wave doubles the cell.", "In a metal an imaginary mode can depend on the functional: in our test on a compound without moments, one of about 70i cm⁻¹ in r²SCAN was a real 75 in PBEsol.", "The k-points can move a metal's low modes far: in our tests a denser mesh raised one by half in one metal, and made a large imaginary one real in another.", "The dispersion's lines are in the reciprocal axes of the conventional cell, and run from Γ up to the wave that doubles the primitive cell. A point with * is interpolated, which is least sure for the lowest branches, and can make a real mode imaginary. On a superlattice under 10 Å across, a low mode with * can be off by half or more, as one was in our test of HfVGe.", "A negative frequency is an imaginary one.", "Wavevectors q are in the reciprocal axes of the conventional cell."], "caution": "Some of these results are doubtful; see the notes after them.", "values": {"has_imaginary_modes": true, "most_imaginary_frequency_cm-1": -57, "most_imaginary_at": "Γ", "highest_frequency_cm-1": 283, "optical_frequencies_at_gamma_cm-1": [-57, -57, 61, 61, 67, 67, 91, 91, 96, 96, 96, 105, 109, 123, 155, 173, 217, 217], "frequencies_at_zone_boundary_cm-1": {"q = (0, 0, 1)": [-53, -53, 28, 28, 55, 55, 71, 71, 71, 81, 81, 91, 91, 92, 92, 96, 148, 178, 217, 218, 218], "q = (1/2, 0, 1/2)": [-45, 36, 55, 56, 61, 66, 73, 78, 90, 95, 95, 99, 117, 119, 134, 135, 153, 173, 214, 249, 280], "q = (1/2, 1/2, 0)": [34, 47, 53, 63, 66, 70, 72, 78, 84, 87, 94, 124, 129, 130, 140, 140, 154, 156, 268, 282, 283]}, "dispersion_cm-1": {"(ζ, 0, 0)": {"ζ = 0": [-57, -57, 0, 0, 0, 61, 61, 67, 67, 91, 91, 96, 96, 96, 105, 109, 123, 155, 173, 217, 217], "ζ = 1/4*": [-51, 34, 35, 51, 58, 63, 68, 74, 84, 91, 95, 102, 104, 115, 121, 128, 158, 159, 190, 216, 239], "ζ = 1/2*": [-45, 36, 55, 57, 62, 65, 75, 75, 91, 94, 95, 98, 119, 121, 126, 139, 153, 174, 214, 249, 280], "ζ = 3/4*": [-48, 42, 44, 54, 58, 68, 70, 80, 85, 87, 92, 93, 104, 108, 113, 146, 166, 187, 201, 216, 240], "ζ = 1": [-53, -53, 28, 28, 55, 55, 71, 71, 71, 81, 81, 91, 91, 92, 92, 96, 148, 178, 217, 218, 218]}, "(ζ, ζ, 0)": {"ζ = 0": [-57, -57, 0, 0, 0, 61, 61, 67, 67, 91, 91, 96, 96, 96, 105, 109, 123, 155, 173, 217, 217], "ζ = 1/8*": [24, 26, 39, 52, 65, 70, 74, 78, 82, 88, 92, 93, 106, 111, 111, 115, 126, 157, 167, 215, 230], "ζ = 1/4*": [32, 40, 57, 64, 67, 75, 75, 81, 85, 91, 92, 114, 122, 127, 135, 150, 159, 164, 196, 220, 254], "ζ = 3/8*": [43, 45, 57, 65, 66, 70, 72, 78, 88, 88, 92, 122, 125, 128, 143, 149, 156, 159, 252, 262, 273], "ζ = 1/2": [34, 47, 53, 63, 66, 70, 72, 78, 84, 87, 94, 124, 129, 130, 140, 140, 154, 156, 268, 282, 283]}, "(0, 0, ζ)": {"ζ = 0": [-57, -57, 0, 0, 0, 61, 61, 67, 67, 91, 91, 96, 96, 96, 105, 109, 123, 155, 173, 217, 217], "ζ = 1/4*": [-56, -56, 10, 10, 20, 60, 60, 67, 67, 91, 91, 95, 95, 95, 96, 111, 130, 158, 180, 217, 217], "ζ = 1/2*": [-55, -55, 19, 19, 41, 58, 58, 69, 69, 83, 91, 91, 94, 94, 96, 107, 140, 165, 196, 218, 218], "ζ = 3/4*": [-53, -53, 25, 25, 56, 56, 61, 71, 71, 76, 91, 91, 93, 93, 96, 96, 146, 174, 211, 218, 218], "ζ = 1": [-53, -53, 28, 28, 55, 55, 71, 71, 71, 81, 81, 91, 91, 92, 92, 96, 148, 178, 217, 218, 218]}}, "density_of_states": {"bin_width_cm-1": 20, "percent_of_modes": [0, 5, 11, 21, 16, 8, 10, 8, 5, 1, 4, 2, 3, 3, 1], "percent_imaginary": 1.0}, "mean_frequency_cm-1": null, "zero_point_energy_meV_per_atom": null, "vibrational_entropy_J_per_K_mol_atoms": null, "isochoric_heat_capacity_J_per_K_mol_atoms": null}, "structure": {"cell": {"a": 4.951, "c": 16.353}, "sites": [["Ba", "4e", 0, 0, 0.3575], ["Ti", "2a", 0, 0, 0], ["Se", "4c", 0, 0.5, 0], ["Se", "4e", 0, 0, 0.1613]], "relaxed_in": "r²SCAN+rVV10", "starting_structure": "a calculated one from the Alexandria database"}, "ground_state": {"method": "r²SCAN+rVV10", "program": "our DFT code", "energy_above_hull_meV_per_atom": 44, "magnetic_order": "none"}, "notes_on_the_results": {"notes": ["The imaginary modes weren't calculated again with more k-points, although too few can make one where the bands are steep.", "There are imaginary modes at 3 of the 4 wavevectors that were calculated. The lowest calculated mode is 57i cm⁻¹ at Γ. It has 78% of its kinetic energy on Ti and 20% on Se, and moves the atoms mostly perpendicular to c. Ti moves furthest. So the crystal, as calculated, would distort at 0 K, unless zero-point motion prevents it. Heat can make such a structure stable, which harmonic phonons can't show.", "The sums over the modes don't count as values, since they need every mode to be real. With every imaginary mode, which is 1.0% of all, taken as a real one of the same size, the sums over the zone give a mean frequency of 114 cm⁻¹, a zero-point energy of 21.1 meV per atom, and at 298 K an entropy of 43.9 and a heat capacity of 24.2 J/(K·mol of atoms).", "It's calculated as a metal, without LO–TO splitting, so if the real crystal has a gap, the top of each band of modes may be too low.", "The remaining notes are on the crystal's structure and ground state.", "The crystal lies 44 meV per atom above another structure of this formula, one from Alexandria in space group P2_1/m.", "The ground state's bands, in r²SCAN+rVV10, touch or overlap only slightly, and that functional can close a real gap."]}, "run_times": {"this_property": ["Our DFT code, r²SCAN+rVV10 single point (7 atoms, 512 k-points): 26 s on 4 vCPUs (Intel Xeon).", "Our DFT code, r²SCAN+rVV10 single point, 24 runs: from 29 s (7 atoms, 512 k-points) to 1.9 min (14 atoms, 256 k-points) on 16 vCPUs (Intel Xeon), summing to 27 min.", "phonopy, phonon spectrum and thermal properties from given force constants (7 atoms): 1 s on 4 vCPUs (AMD EPYC).", "phonopy, phonon density of states from given force constants (7 atoms): 2 s on 4 vCPUs (AMD EPYC).", "phonopy, phonon dispersion from given force constants (7 atoms): 1 s on 4 vCPUs (AMD EPYC).", "Together these used 7.3 vCPU-hours."]}}